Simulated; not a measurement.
{"formula": "C10H4O2S4", "space_group": "P-1", "property": "effective masses", "method": {"name": "r²SCAN+rVV10 without spin–orbit coupling or phonons, as the bare bands' conductivity masses, averaged over each edge's carriers at 300 K", "program": "The DFT code and BoltzTraP2 26.3.1"}, "notes": ["A carrier's mass is the harmonic mean over directions.", "The distance to the next band is the least at one k-point, among the states within 0.1 eV of the edge.", "Coordinates of k are in the reciprocal axes of the conventional cell."], "caution": "Some of these results are doubtful; see the notes after them.", "values": {"electron_mass_mₑ": 3.5, "electron_masses_by_direction_mₑ": {"at 17° from [110]": 2.5, "at 16° from c": 3.7, "at 15° from [1−10]": 5.0}, "electron_density_of_states_mass_mₑ": 4.8, "effective_density_of_conduction_states_at_300_K_per_cm3": 2.6e+20, "conduction_bottom_at": "near k = (0.15, 0.27, −0.38)", "distance_to_the_next_conduction_band_eV": 0.09, "hole_mass_mₑ": 3.9, "hole_masses_by_direction_mₑ": {"at 20° from [110]": 2.7, "at 13° from [1−10]": 3.2, "at 9° from c": 12}, "hole_density_of_states_mass_mₑ": 4.1, "effective_density_of_valence_states_at_300_K_per_cm3": 2.1e+20, "valence_top_at": "zone-boundary point k = (0, 0, 0.5)", "distance_to_the_next_valence_band_eV": 0.32}, "structure": {"cell": {"a": 7.101, "b": 8.164, "c": 9.364, "alpha": 82.61, "beta": 79.94, "gamma": 70.72}, "sites": [["C", "2i", 0.2224, 0.4179, 0.3132], ["C", "2i", 0.2252, 0.2855, 0.2321], ["C", "2i", 0.2352, 0.5755, 0.2434], ["C", "2i", 0.2372, 0.311, 0.0816], ["C", "2i", 0.2457, 0.6027, 0.0928], ["C", "2i", 0.2454, 0.4703, 0.0116], ["C", "2i", 0.2558, 0.7714, 0.0201], ["C", "2i", 0.2527, 0.8022, 0.8604], ["C", "2i", 0.2569, 0.4982, 0.8522], ["C", "2i", 0.2653, 0.6693, 0.7803], ["H", "2i", 0.2123, 0.3972, 0.4307], ["H", "2i", 0.2184, 0.1609, 0.285], ["H", "2i", 0.2381, 0.6799, 0.3029], ["H", "2i", 0.2411, 0.2076, 0.0184], ["O", "2i", 0.266, 0.8869, 0.0871], ["O", "2i", 0.2585, 0.3858, 0.7765], ["S", "2i", 0.1459, 0.0642, 0.6114], ["S", "2i", 0.2487, 0.0168, 0.8078], ["S", "2i", 0.279, 0.6587, 0.593], ["S", "2i", 0.3645, 0.8681, 0.4991]], "relaxed_in": "r²SCAN+rVV10", "starting_structure": "a measured one from the Crystallography Open Database"}, "ground_state": {"method": "r²SCAN+rVV10", "program": "dft", "energy_above_hull_meV_per_atom": 259, "magnetic_order": "none"}, "notes_on_the_results": {"notes": ["The gap of these bands, 1.06 eV, is well under HSE06's with spin–orbit coupling, 1.79, so their edges may be other states than the real ones, or have other shapes.", "The remaining notes are on the crystal's structure and ground state.", "In our tests on crystals of molecules, so narrow a gap in r²SCAN+rVV10 was typically 25 to 40% narrower than HSE06's, which may itself be too narrow."], "on_the_method": {"known_error": "We have no test on crystals of molecules or on bands as narrow as its electrons' and holes', whose masses depend strongly on the functional, and whose real carriers often hop as small polarons."}}, "run_times": {"this_property": ["r²SCAN+rVV10 single point with band energies, 6 runs (40 atoms, 24 k-points): from 12 s (bands at 1 k-point) to 71 s (bands at 320 k-points) on 16 vCPUs (Intel Xeon), summing to 4.5 min.", "BoltzTraP2, band interpolation and Boltzmann transport (40 atoms, 4 bands, 576 irreducible k-points): 6 s on 4 vCPUs (Intel Xeon).", "Together these used 73 vCPU-minutes."]}}